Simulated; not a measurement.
{"series": "Monolayers with C on the site of a cation", "what_changes": "the host", "about": "These values are gathered from the members' own records, and the series may have further members that aren't given here. A pair of members is compared in the methods that have both. The methods disagree on it if two put it in opposite orders, each by more than any stated margin, and it's otherwise too close to tell if one is within that margin. Signs are counted likewise. A percentage is null where the mean size is within the margin. Agreement between methods doesn't show that they're right.", "quantities": [{"quantity": "the neutral defect's formation energy, with every element from its own phase, in eV", "methods_and_checks": ["Plane-wave DFT, of single defects or pairs in free-standing monolayers, in cells of 72 to 252 sites at Γ, with no spin–orbit coupling. Each charge's lowest shape and spin was searched for, and charged cells are corrected to a lone defect. HSE06, r²SCAN+rVV10 and rev-vdW-DF2 are relaxed on their own lattices. The screened hybrid, whose exact exchange follows the sheet's screening, is a single point on HSE06's structure. X_Y is X on a site of Y, v a vacancy, ad an adatom and i an interstitial. The levels missed their lab check, by about 15% of the gap against 12 that were measured on substrates, and ordered those no better than chance. HSE06's type of doping was right in 24 of 26 cases. No formation energy was checked against a measurement."], "members": [{"member": "C_Mo in MoS₂", "HSE06": 8.03, "r²SCAN+rVV10": 7.79, "rev-vdW-DF2": 7.39}, {"member": "C_W in WS₂", "note": "At the charge 0, r²SCAN+rVV10 has another shape or spin than HSE06, and rev-vdW-DF2 starts from that.", "HSE06": 8.29, "r²SCAN+rVV10": 7.89, "rev-vdW-DF2": 7.52}, {"member": "C_W in WSe₂", "note": "At the charge 0, r²SCAN+rVV10 has another shape or spin than HSE06, and rev-vdW-DF2 starts from that.", "HSE06": 7.48, "r²SCAN+rVV10": 7.08, "rev-vdW-DF2": 6.7}, {"member": "C_Mo in MoSe₂", "HSE06": 7.47, "r²SCAN+rVV10": 7.24, "rev-vdW-DF2": 6.85}, {"member": "C_Mo in MoTe₂", "HSE06": 5.75, "r²SCAN+rVV10": 5.52, "rev-vdW-DF2": 5.28}, {"member": "C_B in h-BN", "HSE06": 4.44, "r²SCAN+rVV10": 4.47, "rev-vdW-DF2": 4.31}, {"member": "C_In in InSe", "HSE06": 5.27, "r²SCAN+rVV10": 5.17, "rev-vdW-DF2": 4.86}, {"member": "C_Sn in SnS₂", "HSE06": 4.59, "r²SCAN+rVV10": 4.72, "rev-vdW-DF2": 4.18}, {"member": "C_Sn in SnSe₂", "HSE06": 4.98, "r²SCAN+rVV10": 5.06, "rev-vdW-DF2": 4.52}, {"member": "C_Ga in GaSe", "HSE06": 4.95, "r²SCAN+rVV10": 4.78, "rev-vdW-DF2": 4.62}, {"member": "C_Ga in GaS", "HSE06": 4.81, "r²SCAN+rVV10": 4.67, "rev-vdW-DF2": 4.49}, {"member": "C_Ga in GaTe", "HSE06": 4.72, "r²SCAN+rVV10": 4.46, "rev-vdW-DF2": 4.34}, {"member": "C_Sn in SnO", "HSE06": 2.38, "r²SCAN+rVV10": 2.95, "rev-vdW-DF2": 2.66}, {"member": "C_Ge in GeS", "HSE06": 3.46, "r²SCAN+rVV10": 3.48, "rev-vdW-DF2": 3.45}, {"member": "C_Ge in GeSe", "note": "At the charge 0 the same atoms were 0.2 eV lower as another defect, in r²SCAN+rVV10, which isn't counted.", "HSE06": 3.84, "r²SCAN+rVV10": 3.83, "rev-vdW-DF2": 3.96}], "agreement": {"margin": 0.1, "all methods": {"on_each_member's_sign": {"agree": 15, "disagree": 0}, "on_each_pair's_order": {"agree": 95, "disagree": 2, "too_close_to_tell": 8}}, "r²SCAN+rVV10 against HSE06": {"on_each_member's_sign": {"agree": 15, "disagree": 0}, "on_each_pair's_order": {"agree": 97, "disagree": 1, "too_close_to_tell": 7}, "mean_difference": -0.09, "mean_absolute_difference_as_percent_of_the_mean_size": 3.7, "mean_absolute_difference_in_changes_between_members_as_percent_of_their_mean_size": 13.5}, "rev-vdW-DF2 against HSE06": {"on_each_member's_sign": {"agree": 15, "disagree": 0}, "on_each_pair's_order": {"agree": 99, "disagree": 1, "too_close_to_tell": 5}, "mean_difference": -0.355, "mean_absolute_difference_as_percent_of_the_mean_size": 7.6, "mean_absolute_difference_in_changes_between_members_as_percent_of_their_mean_size": 17.9}}}, {"quantity": "the (+1/0) level, in eV above the middle of each method's own gap", "methods_and_checks": ["Plane-wave DFT, of single defects or pairs in free-standing monolayers, in cells of 72 to 252 sites at Γ, with no spin–orbit coupling. Each charge's lowest shape and spin was searched for, and charged cells are corrected to a lone defect. HSE06, r²SCAN+rVV10 and rev-vdW-DF2 are relaxed on their own lattices. The screened hybrid, whose exact exchange follows the sheet's screening, is a single point on HSE06's structure. X_Y is X on a site of Y, v a vacancy, ad an adatom and i an interstitial. The levels missed their lab check, by about 15% of the gap against 12 that were measured on substrates, and ordered those no better than chance. HSE06's type of doping was right in 24 of 26 cases. No formation energy was checked against a measurement."], "members": [{"member": "C_Mo in MoS₂", "note": "HSE06's gap is 2.22 eV.", "HSE06": -0.91, "screened hybrid": -0.85, "r²SCAN+rVV10": -0.82, "rev-vdW-DF2": -0.85}, {"member": "C_W in WS₂", "note": "HSE06's gap is 2.36 eV. At the charge 0, r²SCAN+rVV10 has another shape or spin than HSE06, and rev-vdW-DF2 starts from that.", "HSE06": -0.91, "screened hybrid": -0.83, "r²SCAN+rVV10": -0.88, "rev-vdW-DF2": -0.94}, {"member": "C_W in WSe₂", "note": "HSE06's gap is 2.08 eV. At the charge 0, r²SCAN+rVV10 has another shape or spin than HSE06, and rev-vdW-DF2 starts from that.", "HSE06": -0.83, "screened hybrid": -0.74, "r²SCAN+rVV10": -0.77, "rev-vdW-DF2": -0.82}, {"member": "C_Mo in MoSe₂", "note": "HSE06's gap is 1.98 eV.", "HSE06": -0.84, "screened hybrid": -0.77, "r²SCAN+rVV10": -0.73, "rev-vdW-DF2": -0.77}, {"member": "C_Mo in MoTe₂", "note": "HSE06's gap is 1.57 eV.", "HSE06": -0.71, "screened hybrid": -0.62, "r²SCAN+rVV10": -0.6, "rev-vdW-DF2": -0.61}, {"member": "C_B in h-BN", "note": "HSE06's gap is 5.67 eV.", "HSE06": 0.19, "screened hybrid": 0.31, "r²SCAN+rVV10": -0.13, "rev-vdW-DF2": 0.06}, {"member": "C_In in InSe", "note": "HSE06's gap is 2.27 eV.", "HSE06": 0.09, "screened hybrid": -0.08, "r²SCAN+rVV10": -0.04, "rev-vdW-DF2": 0.29}, {"member": "C_Sn in SnS₂", "note": "HSE06's gap is 2.52 eV. In HSE06 the charge +1 is never the lowest (negative U).", "HSE06": -0.59, "screened hybrid": -0.75, "r²SCAN+rVV10": -0.84, "rev-vdW-DF2": -0.47}, {"member": "C_Sn in SnSe₂", "note": "HSE06's gap is 1.52 eV. The defect overlaps its images, so this value depends on the cell's size. In r²SCAN+rVV10 it moves by -0.13 eV from Γ to the zone's boundary. At the charge +1, r²SCAN+rVV10 has another shape or spin than HSE06, and rev-vdW-DF2 starts from that.", "HSE06": 0.0, "screened hybrid": -0.19, "r²SCAN+rVV10": -0.22, "rev-vdW-DF2": 0.19}, {"member": "C_Ga in GaSe", "note": "HSE06's gap is 2.85 eV.", "HSE06": -0.2, "screened hybrid": -0.4, "r²SCAN+rVV10": -0.39, "rev-vdW-DF2": 0.01}, {"member": "C_Ga in GaS", "note": "HSE06's gap is 3.24 eV.", "HSE06": -0.3, "screened hybrid": -0.5, "r²SCAN+rVV10": -0.47, "rev-vdW-DF2": -0.24}, {"member": "C_Ga in GaTe", "note": "HSE06's gap is 2.17 eV.", "HSE06": -0.1, "screened hybrid": -0.26, "r²SCAN+rVV10": -0.19, "rev-vdW-DF2": 0.04}, {"member": "C_Sn in SnO", "note": "HSE06's gap is 3.99 eV. In HSE06 the charge +1 is never the lowest (negative U).", "HSE06": -0.78, "screened hybrid": -0.84, "r²SCAN+rVV10": -0.97}, {"member": "C_Ge in GeS", "note": "HSE06's gap is 2.46 eV.", "HSE06": -0.49, "screened hybrid": -0.54, "r²SCAN+rVV10": -0.52, "rev-vdW-DF2": -0.47}, {"member": "C_Ge in GeSe", "note": "HSE06's gap is 1.91 eV. At the charge 0 the same atoms were 0.2 eV lower as another defect, in r²SCAN+rVV10, which isn't counted.", "HSE06": -0.66, "screened hybrid": -0.63, "r²SCAN+rVV10": -0.63, "rev-vdW-DF2": -0.63}], "agreement": {"margin": 0.1, "all methods": {"on_each_member's_sign": {"agree": 10, "disagree": 2, "too_close_to_tell": 3}, "on_each_pair's_order": {"agree": 73, "disagree": 6, "too_close_to_tell": 26}}, "screened hybrid against HSE06": {"on_each_member's_sign": {"agree": 12, "disagree": 0, "too_close_to_tell": 3}, "on_each_pair's_order": {"agree": 77, "disagree": 1, "too_close_to_tell": 27}, "mean_difference": -0.0433, "mean_absolute_difference_as_percent_of_the_mean_size": 22.8, "mean_absolute_difference_in_changes_between_members_as_percent_of_their_mean_size": 32.3}, "r²SCAN+rVV10 against HSE06": {"on_each_member's_sign": {"agree": 11, "disagree": 1, "too_close_to_tell": 3}, "on_each_pair's_order": {"agree": 76, "disagree": 3, "too_close_to_tell": 26}, "mean_difference": -0.0773, "mean_absolute_difference_as_percent_of_the_mean_size": 26.6, "mean_absolute_difference_in_changes_between_members_as_percent_of_their_mean_size": 37.7}, "rev-vdW-DF2 against HSE06": {"on_each_member's_sign": {"agree": 9, "disagree": 0, "too_close_to_tell": 5}, "on_each_pair's_order": {"agree": 74, "disagree": 1, "too_close_to_tell": 16}, "mean_difference": 0.075, "mean_absolute_difference_as_percent_of_the_mean_size": 20.1, "mean_absolute_difference_in_changes_between_members_as_percent_of_their_mean_size": 24.0}}}, {"quantity": "the (0/-1) level, in eV above the middle of each method's own gap", "methods_and_checks": ["Plane-wave DFT, of single defects or pairs in free-standing monolayers, in cells of 72 to 252 sites at Γ, with no spin–orbit coupling. Each charge's lowest shape and spin was searched for, and charged cells are corrected to a lone defect. HSE06, r²SCAN+rVV10 and rev-vdW-DF2 are relaxed on their own lattices. The screened hybrid, whose exact exchange follows the sheet's screening, is a single point on HSE06's structure. X_Y is X on a site of Y, v a vacancy, ad an adatom and i an interstitial. The levels missed their lab check, by about 15% of the gap against 12 that were measured on substrates, and ordered those no better than chance. HSE06's type of doping was right in 24 of 26 cases. No formation energy was checked against a measurement."], "members": [{"member": "C_Mo in MoS₂", "note": "HSE06's gap is 2.22 eV.", "HSE06": 0.24, "screened hybrid": 0.28, "r²SCAN+rVV10": 0.26, "rev-vdW-DF2": 0.29}, {"member": "C_W in WS₂", "note": "HSE06's gap is 2.36 eV. At the charge 0, r²SCAN+rVV10 has another shape or spin than HSE06, and rev-vdW-DF2 starts from that.", "HSE06": 0.12, "screened hybrid": 0.15, "r²SCAN+rVV10": 0.27, "rev-vdW-DF2": 0.26}, {"member": "C_W in WSe₂", "note": "HSE06's gap is 2.08 eV. At the charge 0, r²SCAN+rVV10 has another shape or spin than HSE06, and rev-vdW-DF2 starts from that. At the charge -1, r²SCAN+rVV10 has another shape or spin than HSE06, and rev-vdW-DF2 starts from that.", "HSE06": 0.07, "screened hybrid": 0.09, "r²SCAN+rVV10": 0.17, "rev-vdW-DF2": 0.23}, {"member": "C_Mo in MoSe₂", "note": "HSE06's gap is 1.98 eV.", "HSE06": 0.16, "screened hybrid": 0.18, "r²SCAN+rVV10": 0.18, "rev-vdW-DF2": 0.2}, {"member": "C_Mo in MoTe₂", "note": "HSE06's gap is 1.57 eV.", "HSE06": 0.14, "screened hybrid": 0.18, "r²SCAN+rVV10": 0.18, "rev-vdW-DF2": 0.22}, {"member": "C_B in h-BN", "note": "HSE06's gap is 5.67 eV. In r²SCAN+rVV10, rev-vdW-DF2 and r²SCAN+rVV10 with spin–orbit coupling electrons reach far into the cell's vacuum, so that state may not be bound.", "HSE06": 3.02, "screened hybrid": 3.35, "r²SCAN+rVV10": 2.65, "rev-vdW-DF2": 2.5}, {"member": "C_In in InSe", "note": "HSE06's gap is 2.27 eV.", "HSE06": 0.85, "screened hybrid": 0.88, "r²SCAN+rVV10": 0.71, "rev-vdW-DF2": 0.72}, {"member": "C_Sn in SnS₂", "note": "HSE06's gap is 2.52 eV.", "HSE06": 1.26, "screened hybrid": 1.22, "r²SCAN+rVV10": 1.19, "rev-vdW-DF2": 1.12}, {"member": "C_Sn in SnSe₂", "note": "HSE06's gap is 1.52 eV.", "HSE06": 0.94, "screened hybrid": 0.91, "r²SCAN+rVV10": 0.85, "rev-vdW-DF2": 0.72}, {"member": "C_Ga in GaSe", "note": "HSE06's gap is 2.85 eV. At the charge -1, r²SCAN+rVV10 has another shape or spin than HSE06, and rev-vdW-DF2 starts from that.", "HSE06": 0.44, "screened hybrid": 0.47, "r²SCAN+rVV10": 0.35, "rev-vdW-DF2": 0.46}, {"member": "C_Ga in GaS", "note": "HSE06's gap is 3.24 eV.", "HSE06": 0.51, "screened hybrid": 0.56, "r²SCAN+rVV10": 0.47, "rev-vdW-DF2": 0.42}, {"member": "C_Ga in GaTe", "note": "HSE06's gap is 2.17 eV.", "HSE06": 0.29, "screened hybrid": 0.32, "r²SCAN+rVV10": 0.3, "rev-vdW-DF2": 0.28}, {"member": "C_Sn in SnO", "note": "HSE06's gap is 3.99 eV.", "HSE06": 1.19, "screened hybrid": 1.18, "r²SCAN+rVV10": 1.05}, {"member": "C_Ge in GeS", "note": "HSE06's gap is 2.46 eV.", "HSE06": 0.39, "screened hybrid": 0.3, "r²SCAN+rVV10": 0.32, "rev-vdW-DF2": 0.4}, {"member": "C_Ge in GeSe", "note": "HSE06's gap is 1.91 eV. At the charge 0 the same atoms were 0.2 eV lower as another defect, in r²SCAN+rVV10, which isn't counted.", "HSE06": 0.04, "screened hybrid": -0.15, "r²SCAN+rVV10": -0.05, "rev-vdW-DF2": 0.01}], "agreement": {"margin": 0.1, "all methods": {"on_each_member's_sign": {"agree": 13, "disagree": 0, "too_close_to_tell": 2}, "on_each_pair's_order": {"agree": 76, "disagree": 0, "too_close_to_tell": 29}}, "screened hybrid against HSE06": {"on_each_member's_sign": {"agree": 13, "disagree": 0, "too_close_to_tell": 2}, "on_each_pair's_order": {"agree": 87, "disagree": 0, "too_close_to_tell": 18}, "mean_difference": 0.0173, "mean_absolute_difference_as_percent_of_the_mean_size": 10.1, "mean_absolute_difference_in_changes_between_members_as_percent_of_their_mean_size": 13.5}, "r²SCAN+rVV10 against HSE06": {"on_each_member's_sign": {"agree": 13, "disagree": 0, "too_close_to_tell": 2}, "on_each_pair's_order": {"agree": 80, "disagree": 0, "too_close_to_tell": 25}, "mean_difference": -0.0507, "mean_absolute_difference_as_percent_of_the_mean_size": 14.9, "mean_absolute_difference_in_changes_between_members_as_percent_of_their_mean_size": 17.8}, "rev-vdW-DF2 against HSE06": {"on_each_member's_sign": {"agree": 12, "disagree": 0, "too_close_to_tell": 2}, "on_each_pair's_order": {"agree": 68, "disagree": 0, "too_close_to_tell": 23}, "mean_difference": -0.0457, "mean_absolute_difference_as_percent_of_the_mean_size": 19.4, "mean_absolute_difference_in_changes_between_members_as_percent_of_their_mean_size": 25.3}}}]}